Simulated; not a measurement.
{"film": "amorphous Ga–Zn oxide (Ga:Zn = 2:1)", "defect": "one H in an oxygen vacancy", "series": "Single H atoms in oxygen vacancies in amorphous Ga–Zn oxide (Ga:Zn = 2:1), from site to site", "method": "Plane-wave PAW DFT in our DFT code, at the one k-point (¼, ¼, ¼) and at the film's own fixed lattice. r²SCAN found the structures, with the middle of a smooth cutoff at 330 eV in the searches and then at 540 eV. HSE06, DD-PBE0 and HISS are single points at those structures, at 510 eV. DD-PBE0 has 1/ε∞ = 0.313 of exact exchange, by the film's calculated ε∞, and HISS is a double range-separated hybrid. An even number of electrons was relaxed without spin, and then tested for a lower magnetic state in r²SCAN, but in the hybrids only at saddles with a narrow gap. \"HSE06, relaxed\" is no single point, but has each structure converged again in HSE06. At each charge DFT relaxed starting structures about the site, and for a full shell that stayed there a learned potential proposed more. The lowest form at the site was taken, which needn't be the lowest in the cell. Where hops were searched, it then settled, step by step, into any lower minimum that it reaches with its electrons kept, either over less than 0.2 eV or, if that minimum is no hop away, by a way no higher than its lowest hop. Values are for the settled form unless they say otherwise. Only forms with the H on metal were searched, and a hydroxyl beside trapped electrons may lie lower. Further electrons count as the defect's if a metal within 4.2 Å of the H has a good share of them, so their trap may be a new bond beside it. Some starts at −1 moved metals or an O by 1 to 3 Å to make room for one, and how fast such a form arises is unknown. The learned potential followed up only the first round of those starts, and only where that gave a new or lower form. A formation energy has the Fermi level at the conduction edge, counts O from ½O₂ and H from ½H₂ at rest, and has Kumagai and Oba's correction for a charge's images. A level (q/q′) is the Fermi level at which those charges tie. Levels are counted from the same method's conduction edge in the perfect cell, with its atoms at rest, so a negative one is in the gap and a positive one in the band. That edge is at Γ, from a 2×2×2 mesh. Electrons that spread over more than a quarter of the atoms are the band's, and give no value. Atoms' shares and charges, lengths and harmonic wavenumbers are r²SCAN's. A free energy adds the ideal gas and three modes for each atom that comes or goes, and no other change in the film's vibrations or edges. To see whether the glass itself had relaxed, each full shell's form was undone, with any missing O put back in the best of up to 25 holes. A form one hop away wasn't, and may include such a gain. It's the end of one of the lowest few hops, and others may end lower. In, Ga and Zn count as bonded to O within 2.65, 2.35 and 2.5 Å, and to H within 2.45, 2.2 and 2.25. A bond to O is broken or made if it passes that by 0.15 Å on both sides. Coordinates are in Å from the O, the vacant site, the H or the middle of two H.", "film's_making": "The film is modelled by 8 cubic, periodic and stoichiometric cells of 168 atoms, with no surface and no hydrogen of their own. A learned potential cooled each from a melt, at 10 K/ps from 1,900 to 700 K, at no pressure. r²SCAN relaxed the cells to zero pressure, though a cube keeps a shear stress of about 1 GPa, and aged them: it put a vacancy (neutral, and +2) or a proton at each O, or a hydride beside each metal atom, relaxed, undid that and relaxed again, and kept any form that was over 0.04 eV lower with no O–O or metal–metal bond. A wider search can still find lower ones. A sputtered or ALD film isn't made so, and its structure may differ.", "known_errors": "At 34 sites r²SCAN's search was repeated with twice the effort and another seed. Of their 60 forms, 49 kept their energy within 0.05 eV. Seven came out lower, by up to 0.4 eV (about 30% of r²SCAN's gap), and four higher, by up to 0.75. Forms in five compositions were relaxed again in cells eight times as large, in r²SCAN at the lower cutoff and with no new search. Some bare vacancies then gave their electrons to the band, and fell by 0.4 to 1.5 eV (30% of r²SCAN's gap or more), so the small cell can hold forms that a film wouldn't. They were all three neutral ones whose filled level lay within 0.3 eV of the conduction edge, three of 13 from there to 0.7, and seven of nine at +1 within 0.6, but none of 13 deeper forms. With electrons kept at the defect, 39 levels moved by 0.05 eV (root mean square; 4% of that gap), and 81 formation energies by 0.06, but 20 others, in which more than five atoms move over 0.5 Å, by 0.18 (15%). At the same structures, 16 r²SCAN levels differed in VASP by 0.04 eV, and 40 formation energies by 0.07 (root mean squares; 3 and 5% of the gap). From each method's conduction edge, 29 levels lay on average 0.57 eV higher in r²SCAN than in the RPA with G₀W₀'s edge, and 0.40 higher in HSE06 (19 and 14% of G₀W₀'s gap). DD-PBE0's and HISS's differed from the RPA's by 2 and 5% of it (root mean squares), though their gaps are 17% wider. Those tests were made before starts that rearrange the film were added at −1. With about twice the starts, that form's energy then stayed within 0.05 eV at 11 of 16 sites, fell at two, by up to 0.7 eV (about half of r²SCAN's gap), and rose at three, by up to 0.5. In cells eight times as large, 20 forms with two electrons trapped beside one H were relaxed again too. Five of the nine whose filled level lay over r²SCAN's conduction edge or within 0.3 eV of it gave them to the band, but none of 11 deeper ones. With their electrons kept, their levels moved by 0.05 eV (root mean square; 3% of r²SCAN's gap). ", "lab_check": "We found no measured thermodynamic level or formation energy of this defect in an amorphous film, so those and their trends with composition are unchecked. In crystalline ZnO, r²SCAN makes H on an O site a shallow donor, as is observed. Five of hydrogen's harmonic wavenumbers in crystalline ZnO and In₂O₃ were 5.3% from measured ones in r²SCAN (root mean square, with the stretches' anharmonicity taken out), which just misses our bar of 5%. This defect's two were 8% low and 5% high. HSE06's gap of amorphous InGaZnO₄ is 21% under measured ones, and DD-PBE0's and HISS's are 8 to 9% over.", "cell": {"atoms": "Ga48 Zn24 O96", "side_Å": 12.94, "film's_density_g/cm³": 5.08}, "site": "cell 8, site 138 (Ga2Zn2), an O that was chosen at random, apart from its cell's others", "that_O_in_the_perfect_film": {"its_metals_(and_how_many_O_each_has)": "Zn at 1.93 Å (5 O), Ga at 1.93 Å (5 O), Ga at 1.95 Å (4 O), Zn at 2.08 Å (4 O)", "Bader_charge_e": -1.31, "electron's_potential_energy_over_the_mean_at_O_eV": 0.01, "atoms_within_3.5_Å_xyz": "O 0.00 0.00 0.00; Zn 1.46 1.18 0.43; Ga -0.08 -0.65 -1.82; Ga -0.28 -1.29 1.43; Zn -1.91 0.83 -0.07; O -1.67 0.34 -1.94; O -1.88 -0.29 1.81; O 1.29 -1.99 -1.36; O 1.21 -0.95 2.53; O -0.55 -2.87 0.53; O 2.95 0.14 -0.35; O 0.44 1.75 2.38; O 1.22 0.13 -3.00; O 1.32 3.14 0.24; O -0.88 -2.32 -2.37"}, "cell's_gap_eV": {"r²SCAN": 2.05, "HSE06": 3.3, "DD-PBE0": 4.65, "HISS": 4.25, "HSE06, relaxed": 3.33}, "calculated_static_permittivity_in_the_correction": 10.4, "charges": [{"charge": "+1", "starting_structures": "28", "hydrogen_is": "H on metal", "hydrogen": [{"nearest_O_Å": 2.392, "its_metals": "Zn at 1.63 Å (3 O), Ga at 1.79 Å (4 O)", "Bader_charge_e": -0.47}], "from_the_chosen_site_Å": 0.66, "film's_change": {"furthest_move": "Ga by 0.45 Å"}, "atoms_within_3.5_Å_xyz": "H 0.00 0.00 0.00; Zn 1.25 0.72 0.76; Ga -0.19 -1.07 -1.42; O -1.85 -0.23 -1.50; Zn -2.38 0.28 0.26; O 1.07 -2.29 -0.61; O -1.87 -0.77 1.95; O 2.80 -0.29 0.10; O 1.10 -0.37 -2.63; O 0.38 1.22 2.64; Ga -0.50 -2.07 2.19; O 1.29 2.72 0.64; O -0.94 3.05 -1.28; Ga 2.78 -1.82 -0.94; O 1.08 -1.48 2.94; O -2.60 2.08 0.98", "H's_wavenumbers_cm⁻¹": [1686, 911, 543], "formation_energy_eV": {"r²SCAN": 3.7, "HSE06": 3.87, "DD-PBE0": 4.5, "HISS": 4.5, "HSE06, relaxed": 3.89}, "to_add_for_a_free_energy_eV": {"for its O, against 0.2 bar of O₂": {"100 °C": -0.41}, "for its H, against 0.05 bar of H₂": {"100 °C": 0.31, "250 °C": 0.43}, "note": "Those two gases can't be in equilibrium together. In H₂, water sets a far lower potential for O, which wasn't calculated."}}, {"charge": "0", "starting_structures": "11, of which 2 trapped their charge elsewhere in the film and 5 gave electrons to the conduction band", "hydrogen_is": "H on metal", "hydrogen": [{"nearest_O_Å": 2.404, "its_metals": "Zn at 1.66 Å (3 O), Ga at 1.83 Å (4 O)", "Bader_charge_e": -0.47}], "trapped_electrons": {"of_the_highest_filled_level": "Ga with 3 O has 28% (and gains 0.46 e), Zn with 3 O has 9% (and gains 0.22 e)", "closest_of_those_metals": "Ga–Zn at 2.85 Å, against 3.88 in the perfect film"}, "from_the_chosen_site_Å": 0.51, "film's_change": {"furthest_move": "Ga by 0.80 Å", "move_over_0.5_Å": "1 Ga, 2 O and 2 Zn", "bonds_broken": "1 Ga–O and 1 Zn–O", "bonds_made": "1 Ga–O and 2 Zn–O"}, "trapped_electrons'_Kohn–Sham_level_eV": {"r²SCAN": -0.17, "HSE06": -0.74, "DD-PBE0": -1.87, "HISS": -1.25, "HSE06, relaxed": -0.91}, "formation_energy_eV": {"r²SCAN": 5.0}}, {"charge": "−1", "starting_structures": "107, of which 33 gave electrons to the conduction band, 8 trapped their charge elsewhere in the film, 5 went to another place or bonding and 2 were passed over, as undoing such a form left the glass itself lower", "hydrogen_is": "H on metal", "hydrogen": [{"nearest_O_Å": 2.52, "its_metals": "Ga at 1.68 Å (3 O), Zn at 1.76 Å (3 O)", "Bader_charge_e": -0.48}], "trapped_electrons": {"of_the_highest_filled_level": "Ga with 3 O has 27% (and gains 0.78 e), Ga with 4 O has 17% (and gains 0.45 e)", "closest_of_those_metals": "Ga–Ga at 2.64 Å, against 3.42 in the perfect film"}, "from_the_chosen_site_Å": 0.41, "film's_change": {"furthest_move": "O by 2.15 Å", "move_over_0.5_Å": "3 O", "bonds_broken": "3 Ga–O", "bonds_made": "1 Ga–O and 2 Zn–O"}, "atoms_within_3.5_Å_xyz": "H 0.00 0.00 0.00; Ga -0.52 -1.17 1.09; Zn 1.19 1.26 -0.30; Ga -0.24 -0.33 -2.44; O -2.18 -0.22 1.25; O 0.74 -1.76 -1.71; O 0.15 1.79 2.00; O 2.66 0.00 -0.52; O 0.96 1.07 -2.31; O 0.86 -0.96 2.39; Zn -2.64 0.80 -0.42; O -1.94 0.29 -2.11; O -0.86 -2.77 0.26; Zn -1.62 1.28 2.60; Ga 2.54 -1.43 -1.66; Zn 1.71 0.97 2.76; O 1.09 3.22 -0.12", "H's_wavenumbers_cm⁻¹": [1640, 868, 759], "trapped_electrons'_Kohn–Sham_level_eV": {"r²SCAN": -0.96, "HSE06": -1.69, "DD-PBE0": -2.86, "HISS": -2.27, "HSE06, relaxed": -1.71}, "to_add_for_a_free_energy_eV": {"for its O, against 0.2 bar of O₂": {"100 °C": -0.41}, "for its H, against 0.05 bar of H₂": {"100 °C": 0.32}, "note": "Those two gases can't be in equilibrium together. In H₂, water sets a far lower potential for O, which wasn't calculated."}}], "notes": ["At charge 0, in r²SCAN, the highest filled level lies over the conduction edge or within 0.6 eV of it, so in a larger cell the band may take its electrons.", "At charge −1, a start in which the vacancy or its H went to another place or bonding lay 0.4 eV lower in the search.", "At charge −1, the film doesn't go back once the defect is undone, but in r²SCAN stays 0.45 eV over where it began."], "note_on_the_runs": "A run of rough relaxations has up to four, with the time of all and the steps of the longest.", "run_times": ["rough r²SCAN relaxations of a search, in our DFT code, 88 runs (168 atoms): 102 to 1,766 s each on 4 vCPUs (AMD EPYC, AMD EPYC 9755, Intel Xeon).", "relaxations with a learned potential, and not DFT, 2 runs (168 atoms): 5 to 8 s each on one shared H100.", "r²SCAN relaxation and single point, in our DFT code, 6 runs (168 atoms): 176 to 503 s each on 8 vCPUs (AMD EPYC, AMD EPYC 9755, Intel Xeon).", "single points in HSE06, DD-PBE0, HISS, with the search for lower states, in our DFT code, 5 runs (168 atoms): 42 to 119 s each on one H100.", "HSE06 relaxation and single point, in our DFT code, 5 runs (168 atoms): 20 to 49 s each on one H100.", "r²SCAN force constants by finite differences, in our DFT code, 3 runs (168 atoms): 180 to 462 s each on 8 vCPUs (AMD EPYC, AMD EPYC 9755).", "the molecule O₂ in each method, in our DFT code (2 atoms): 43 s on one H200.", "the molecule H₂ in each method, in our DFT code (2 atoms): 56 s on one H200.", "single points in r²SCAN, HSE06, DD-PBE0, HISS, with the search for lower states, in our DFT code (168 atoms): 124 s on one H100.", "single points in HSE06, with the search for lower states, in our DFT code (168 atoms): 38 s on one H100."]}